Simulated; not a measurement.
{"formula": "Ru9Zn7Sb8", "space_group": "Fm-3m", "property": "orbital make-up of the electronic states", "method": {"name": "r²SCAN, with Löwdin's projections of the states", "program": "our DFT code", "known_error": "In our tests on 61 crystals, our DFT code and VASP agreed within 0.05 eV on a centre and 1 point on a share nine times in ten, but another choice of orbitals often changes a share by 10 to 60% of itself, and typically moves a centre by 0.1 eV, or by 0.3 for an early metal's d and 0.7 for a metal's p."}, "notes": ["Our DFT code projects the states on free atoms' orbitals, made orthogonal by Löwdin's method, and our own script averages over energy, so counts and shares are approximate.", "A shell's centre is the mean energy of the middle 80% of its filled states, over all its element's atoms, and its marks are the means around their 10% and 90% points. Its count includes its share of the bonds, so a formally empty shell has one too.", "In our tests against measurement (in arXiv:1505.05245 and arXiv:2007.11150), r²SCAN put the d states of Zn and Cd 1.6 to 3.2 eV too high.", "Energies are from the Fermi level, and states are counted down to −12 eV, or −17 for Zn 3d, Sb 5s and Sb 5p. A shell may have gaps between its marks, so its centre is a mean and needn't be a level. Weight in a distant band can pull a mark far out, and the centre too.", "Densities of states are of both spins, and are converged to about 5%, except beside narrow peaks and in dips. Those at the Fermi level are averaged over about 0.1 eV, so beside a steep edge they take in its tail.", "The rest of the states lies in shells that aren't named, such as most elements' outer s, or in no orbital, as between the atoms. Most metals' empty p shells aren't projected on, so their neighbours' counts and shares take in part of that weight.", "These states are calculated without spin–orbit coupling, which would split Sb 5p."], "values": {"filled_shells": {"Ru 4d": {"electrons_per_atom": 7.8, "centre_eV": -2.04, "lower_mark_eV": -5.0, "upper_mark_eV": -0.4}, "Zn 3d": {"electrons_per_atom": 9.9, "centre_eV": -7.24, "lower_mark_eV": -7.5, "upper_mark_eV": -6.7}, "Sb 5s": {"electrons_per_atom": 1.6, "centre_eV": -9.77, "lower_mark_eV": -11.0, "upper_mark_eV": -4.9}, "Sb 5p": {"electrons_per_atom": 3.4, "centre_eV": -3.59, "lower_mark_eV": -6.4, "upper_mark_eV": -1.1}}, "states_at_the_fermi_level_per_eV_per_atom": 0.38, "mean_states_per_eV_per_atom_in_ranges_from_the_fermi_level": {"−1.5 to 0 eV": 1.01, "−0.3 to 0 eV": 0.98, "0 to 0.3 eV": 0.24, "0 to 1.5 eV": 0.24}, "shares_at_the_fermi_level_percent": {"Ru 4d": 84, "Sb 5p": 6, "Zn 3d": 1, "Sb 5s": 1, "the rest": 7}, "states_at_the_fermi_level_per_eV_per_atom_of_its_element": {"Ru 4d": 0.84, "Zn 3d": 0.019, "Sb 5s": 0.016, "Sb 5p": 0.067}}, "structure": {"cell": {"a": 11.904}, "sites": [["Ru", "4a", 0, 0, 0], ["Ru", "32f", 0.3765, 0.3765, 0.3765], ["Zn", "4b", 0.5, 0.5, 0.5], ["Zn", "24d", 0, 0.25, 0.25], ["Sb", "8c", 0.25, 0.25, 0.25], ["Sb", "24e", 0.2263, 0, 0]], "relaxed_in": "r²SCAN", "starting_structure": "a measured one from the Crystallography Open Database"}, "ground_state": {"method": "r²SCAN", "program": "our DFT code", "energy_above_hull_meV_per_atom": 0, "magnetic_order": "none"}, "notes_on_the_results": {"notes": ["Within 1.5 eV of the Fermi level the density of states, per eV and atom and averaged over about 0.1 eV, is highest (1.30) at −1.45 eV. It stays above half of that from −1.63 to −0.93 eV, which reaches beyond those 1.5 eV. Within 1.5 eV of the Fermi level it is lowest (0.15) at +0.55 eV."]}, "run_times": {"this_property": ["Our DFT code, r²SCAN single point with density of states (24 atoms, 5×5×5 k-mesh, 10×10×10 k-mesh for the density of states): 44 s on 16 vCPUs (AMD EPYC)."]}}